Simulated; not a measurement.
{"formula": "CoPd4Au", "space_group": "Pmmm", "property": "Mössbauer parameters", "of": {"nucleus": "197Au"}, "method": {"name": "r²SCAN", "program": "dft", "known_error": "Those of linear gold(I) were 11 to 38% too small, and those of square-planar gold(III) up to 1.9 mm/s off, most of all where the measured one is near zero. These runs use the DFT code's usual PAW data, as the ground state did."}, "notes": ["The hyperfine field rests on the calculated magnetic order, leaves out its orbital and dipolar parts, which can be as large, and isn't given as a value. It has hardly been tested at this nucleus, and may be several times off.", "Spin–orbit coupling is left out, which can move the gradients at and beside Au. In our tests it moved some heavy elements' by next to nothing, and Bi's in Bi₂Se₃ by over half.", "The gradients are those of the magnetic state, whose order, uneven filling of the orbitals or slight distortion can give a site a gradient or an asymmetry that the structure's symmetry forbids.", "Where the asymmetry is near 1, the signs and Vzz's axis say little.", "The remaining notes are on the crystal's structure and ground state.", "r²SCAN puts the magnetic metals Cr, Fe and Co too low in energy beside many of their compounds, so one that has been made can seem unstable, most of all where that element is among its competing phases.", "r²SCAN can give a metal moments that are too large, or that the real one lacks, and can choose the wrong order."], "values": {"sites": {"Au": {"isomer_shift_mm_per_s": null, "quadrupole_splitting_mm_per_s": -0.38, "Vzz_1e21_V_per_m2": -3.23, "asymmetry": 0.84, "Vzz_axis": "along a (towards a neighbouring Au)", "contact_hyperfine_field_T": null}}}, "structure": {"cell": {"a": 2.764, "b": 3.865, "c": 8.372}, "sites": [["Co", "1a", 0, 0, 0], ["Pd", "2q", 0, 0, 0.3232], ["Pd", "2t", 0.5, 0.5, 0.1554], ["Au", "1h", 0.5, 0.5, 0.5]], "relaxed_in": "r²SCAN", "starting_structure": "a calculated one from the Alexandria database"}, "ground_state": {"method": "r²SCAN", "program": "dft", "energy_above_hull_meV_per_atom": 30, "magnetic_order": "ferromagnetic"}, "notes_on_the_results": {"notes": ["The parameters are for atoms at rest. Velocities are for the γ ray of 77.3 keV. The splitting has the sign of eQVzz, for the ground level's tabulated quadrupole moment Q of +547 mb (Stone, IAEA, INDC(NDS)-0833, 2021).", "At Au the isomer shift comes out as +0.90 mm/s.", "At Au the calculation gives a contact hyperfine field of −13.0 T, counted as positive along the crystal's net spin moment.", "By Löwdin's projections in the DFT code, Au's d orbitals hold 9.71 electrons, and dxy + dx²−y² − (dxz + dyz)/2 − dz² is +0.01, with z along the axis of Vzz. These counts move charge from anions to cations, so they compare only between sites with like neighbours, and to about 0.03 electron. A positive imbalance makes Vzz more positive, but uneven p orbitals, which aren't counted, often outweigh it.", "The isomer shift is against a source in Pt, from the density at the nucleus by a straight line that is fitted to the measured shifts of 12 sites. It misses those by nearly a fifth of their range, so the shift isn't given as a value."]}, "run_times": {"this_property": ["r²SCAN single point with electric field gradients (6 atoms, 4,200 k-points, spin-polarised): 56 s on 16 vCPUs (Intel Xeon).", "r²SCAN single point with electric field gradients on a coarser k-mesh as a check (6 atoms, 2,040 k-points, spin-polarised): 3.3 min on 4 vCPUs (Intel Xeon).", "r²SCAN single point (6 atoms, 936 k-points, spin-polarised): 1.9 min on 4 vCPUs (AMD EPYC).", "Together these used 36 vCPU-minutes."]}}